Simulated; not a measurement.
{"formula": "Ca4SiP", "space_group": "P4/mmm", "property": "Bader charges", "method": {"name": "r²SCAN, with Bader's analysis of the density", "program": "our DFT code", "known_error": "In our tests on over 100 crystals, our DFT code's and VASP's mean charges of an element differed by 0.01 e in the median, and by about 0.3 e at most, in perchlorates, where our DFT code's match a calculation with all the electrons."}, "notes": ["A Bader charge is not an oxidation state: in a salt it's usually smaller, and in an alloy it also counts how the atoms share the space.", "Our own script averages the atoms' charges, and gives any maximum of the density on a bond between two like atoms of a non-metal or metalloid to those atoms.", "Electrons between the atoms, as in an electride, count as an atom's unless the density has a maximum there."], "structure": {"cell": {"a": 4.941, "c": 6.967}, "sites": [["Ca", "4i", 0, 0.5, 0.2518], ["Si", "1a", 0, 0, 0], ["P", "1d", 0.5, 0.5, 0.5]], "relaxed_in": "r²SCAN", "starting_structure": "a calculated one from the Alexandria database"}, "values": {"mean_charges_e": {"Ca": 1.32, "Si": -2.88, "P": -2.4}, "mean_basin_volumes_Å3": {"Ca": 16.6, "Si": 56.5, "P": 47.3}}, "ground_state": {"method": "r²SCAN", "program": "our DFT code", "energy_above_hull_meV_per_atom": 17, "magnetic_order": "none"}, "run_times": {"this_property": ["Our DFT code, r²SCAN single point with Bader charges (6 atoms, 490 k-points): 11 s on 4 vCPUs (AMD EPYC)."]}}